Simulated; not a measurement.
{"formula": "La4Ni3Pb4", "space_group": "R3", "property": "relaxed structure and formation energy", "method": {"name": "r²SCAN", "program": "our DFT code", "known_error": "On alloys and other crystals with few anions or none in our tests, it missed measured formation enthalpies by 0.05 eV per atom and volumes by 1.5% on average. Its competing phases and elements may have used one too. Put on one zero, their energies agreed within 0.13 meV per atom in nine of ten, but about one magnetic run in fifty ended in another state."}, "notes": ["A learned potential took the relaxation's first steps, and DFT finished it. No distortion of lower symmetry was looked for, except any that an order of spins or orbitals brings, so the crystal may be unstable against one.", "The hull is built from a list of measured and predicted phases of these elements, in the same method. Most of those were relaxed by a learned potential and then loosely by DFT, which in a few left the potential's cell as it was.", "In our tests the cohesive energies of 22 transition metals missed by 0.4 eV per atom on average, and a compound carries its elements' errors in proportion.", "Without spin–orbit coupling, which lowers free atoms of Tl, Pb, Bi and Po, the cohesive energy is too high.", "The states at the Fermi level are averaged over about 0.1 eV.", "A label such as La1 counts that element's sites, in the structure's order.", "The formation energy is relative to double hcp La, ferromagnetic fcc Ni and fcc Pb.", "Our list of phases has no other structure of this formula, so none was compared."], "structure": {"cell": {"a": 9.849, "c": 10.408}, "sites": [["La", "3a", 0, 0, 0], ["La", "9b", 0.0098, 0.7586, 0.5496], ["Ni", "9b", 0.0318, 0.1567, 0.742], ["Pb", "3a", 0, 0, 0.3278], ["Pb", "9b", 0.0633, 0.347, 0.9433]], "relaxed_in": "r²SCAN", "before_relaxation": {"source": "a calculated one from the Materials Project", "space_group": "R3", "cell": {"a": 9.99, "c": 10.329}, "sites": [["La", "3a", 0, 0, 0], ["La", "9b", 0.0069, 0.7543, 0.557], ["Ni", "9b", 0.0143, 0.1508, 0.7423], ["Pb", "3a", 0, 0, 0.3385], ["Pb", "9b", 0.0642, 0.3501, 0.9364]]}}, "values": {"formation_energy_eV_per_atom": -0.391, "energy_above_hull_meV_per_atom": 205, "cohesive_energy_eV_per_atom": 4.11, "band_gap_eV": 0.0, "states_at_fermi_level_per_eV_per_atom": 0.7, "unenhanced_sommerfeld_coefficient_mJ_per_K2_per_mol_of_atoms": 1.64, "density_g_per_cm3": 8.89, "volume_Å3_per_atom": 26.49, "magnetic_order": "none", "formation_energy_with_spin_orbit_eV_per_atom": -0.405, "band_gap_with_spin_orbit_eV": 0.0, "states_at_fermi_level_with_spin_orbit_per_eV_per_atom": 0.69, "dimensions_of_bonding": 3, "is_polar": true, "nearest_neighbours_Å": {"Ni–Ni": 2.45, "La–Ni": 2.69, "Ni–Pb": 2.72, "Pb–Pb": 2.98}, "neighbours": {"La1": "3 Ni at 3.03 Å, 4 Pb (3 at 3.21 and 1 at 3.41 Å) and 3 La at 3.92 Å", "La2": "2 Ni at 2.69 and 3.15 Å, 5 Pb at 3.35 to 3.76 Å and 3 La (2 at 3.78 and 1 at 3.92 Å) [2 more Ni at 3.55 to 3.60 Å]", "Ni": "2 Ni at 2.45 Å, 3 La (1 at 2.69, 1 at 3.03 and 1 at 3.15 Å) and 2 Pb at 2.72 and 2.84 Å", "Pb1": "3 Pb at 2.98 Å and 4 La (3 at 3.35 and 1 at 3.41 Å) [3 more La at 4.02 Å]", "Pb2": "2 Ni at 2.72 and 2.84 Å, 1 Pb at 2.98 Å and 3 La (1 at 3.21, 1 at 3.41 and 1 at 3.43 Å) [1 more La at 3.64 Å]"}, "lowest_mixture_of_other_formulas": [{"formula": "La3Pb4", "space_group": "Cmcm", "share_of_atoms": 0.527, "formation_energy_eV_per_atom": -0.752, "structure_is_by_analogy": true}, {"formula": "LaNi5", "space_group": "P6/mmm", "share_of_atoms": 0.327, "formation_energy_eV_per_atom": -0.235, "structure_is_from": "the Materials Project"}, {"formula": "La4Pb3", "space_group": "I-43d", "share_of_atoms": 0.145, "formation_energy_eV_per_atom": -0.848, "structure_is_from": "the Materials Project"}], "energy_above_that_mixture_meV_per_atom": 205}, "notes_on_the_results": {"notes": ["The values with spin–orbit coupling rest on a further run, with no atom moved. All the others leave it out. In our tests on six compounds, our DFT code and VASP differed by 0.01 eV per atom on average in the coupling's effect on the formation energy. The coupling's change in the states at the Fermi level is only rough, above all near a band's edge, since its tetrahedra aren't corrected for the bands' curvature. The states vary steeply with energy near the Fermi level, so their average can be far from the density at that level itself.", "No lower state came from starting with parallel or opposed spins."]}, "run_times": {"relaxation_and_ground_state": ["Our DFT code, r²SCAN single point, 2 runs (11 atoms): 23 s (128 k-points, light settings) and 52 s (54 k-points, spin-polarised) on 4 vCPUs (AMD EPYC).", "Our DFT code, r²SCAN single point, 9 runs: from 16 s (11 atoms, 128 k-points, spin-polarised, light settings) to 61 s (22 atoms, 64 k-points, spin-polarised, light settings) on 16 vCPUs, summing to 5.1 min.", "Our DFT code, r²SCAN relaxation (11 atoms, 162 k-points, 8 steps): 32 s on 16 vCPUs (AMD EPYC).", "Our DFT code, r²SCAN single point with band energies (11 atoms, 160 k-points, bands at 156 k-points): 40 s on 16 vCPUs (AMD EPYC).", "Our DFT code, r²SCAN single point with density of states (11 atoms, 81 k-points, 648-point k-mesh for the density of states): 20 s on 16 vCPUs (AMD EPYC).", "Our DFT code, r²SCAN+SOC single point with density of states (11 atoms, 81 k-points, 648-point k-mesh for the density of states): 79 s on 16 vCPUs (AMD EPYC).", "Together these used 2.2 vCPU-hours."]}}